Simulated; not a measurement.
{"formula": "AuIn2Te", "space_group": "Pmn2_1", "property": "orbital make-up of the electronic states", "method": {"name": "r²SCAN+rVV10, with Löwdin's projections of the states", "program": "our DFT code", "known_error": "In our tests on 61 crystals, our DFT code and VASP agreed within 0.05 eV on a centre and 1 point on a share nine times in ten, but another choice of orbitals often changes a share by 10 to 60% of itself, and typically moves a centre by 0.1 eV, or by 0.3 for an early metal's d and 0.7 for a metal's p."}, "notes": ["Our DFT code projects the states on free atoms' orbitals, made orthogonal by Löwdin's method, and our own script averages over energy, so counts and shares are approximate.", "A shell's centre is the mean energy of the middle 80% of its filled states, over all its element's atoms, and its marks are the means around their 10% and 90% points. Its count includes its share of the bonds, so a formally empty shell has one too.", "Energies are from the Fermi level, and states are counted down to −12 eV, or −17 for In 5s, In 5p, Te 5s and Te 5p. A shell may have gaps between its marks, so its centre is a mean and needn't be a level. Weight in a distant band can pull a mark far out, and the centre too.", "Densities of states are of both spins, and are converged to about 5%, except beside narrow peaks and in dips. Those at the Fermi level are averaged over about 0.1 eV, so beside a steep edge they take in its tail.", "The rest of the states lies in shells that aren't named, such as most elements' outer s, or in no orbital, as between the atoms. Most metals' empty p shells aren't projected on, so their neighbours' counts and shares take in part of that weight.", "These states are calculated without spin–orbit coupling, which would split Au 5d, In 5p and Te 5p."], "structure": {"cell": {"a": 4.358, "b": 9.898, "c": 5.039}, "sites": [["Au", "2a", 0, 0.154, 0], ["In", "2a", 0, 0.0236, 0.496], ["In", "2a", 0, 0.3583, 0.6365], ["Te", "2a", 0, 0.6518, 0.7399]], "relaxed_in": "r²SCAN+rVV10", "starting_structure": "a calculated one from the Alexandria database"}, "values": {"filled_shells": {"Au 5d": {"electrons_per_atom": 9.6, "centre_eV": -4.98, "lower_mark_eV": -5.9, "upper_mark_eV": -3.8}, "In 5s": {"electrons_per_atom": 1.4, "centre_eV": -5.14, "lower_mark_eV": -8.5, "upper_mark_eV": -0.8}, "In 5p": {"electrons_per_atom": 1.7, "centre_eV": null, "lower_mark_eV": null, "upper_mark_eV": -0.9}, "Te 5s": {"electrons_per_atom": 1.7, "centre_eV": -11.62, "lower_mark_eV": -12.4, "upper_mark_eV": -6.9}, "Te 5p": {"electrons_per_atom": 4.3, "centre_eV": -3.28, "lower_mark_eV": -6.1, "upper_mark_eV": -1.2}}, "states_at_the_fermi_level_per_eV_per_atom": 0.18, "mean_states_per_eV_per_atom_in_ranges_from_the_fermi_level": {"−1.5 to 0 eV": 0.33, "−0.3 to 0 eV": 0.23, "0 to 0.3 eV": 0.19, "0 to 1.5 eV": 0.38}, "shares_at_the_fermi_level_percent": {"In 5p": 35, "In 5s": 29, "Te 5p": 16, "Au 5d": 8, "Te 5s": 3, "the rest": 10}, "states_at_the_fermi_level_per_eV_per_atom_of_its_element": {"Au 5d": 0.054, "In 5s": 0.1, "In 5p": 0.13, "Te 5s": 0.019, "Te 5p": 0.12}}, "ground_state": {"method": "r²SCAN+rVV10", "program": "our DFT code", "energy_above_hull_meV_per_atom": 107, "magnetic_order": "none"}, "notes_on_the_results": {"notes": ["Part of In 5p lies far down, among the s bands, which pull its lower mark down to −9.7 eV, and can pull its centre too, which comes out at −4.03 eV, so neither is given as a value.", "Within 1.5 eV of the Fermi level the density of states, per eV and atom and averaged over about 0.1 eV, is highest (0.52) at +1.15 eV. Within 1.5 eV of the Fermi level it is lowest (0.18) at +0.10 eV."]}, "run_times": {"this_property": ["Our DFT code, r²SCAN+rVV10 single point with density of states (8 atoms, 224 k-points, 1,365-point k-mesh for the density of states): 69 s on 16 vCPUs (Intel Xeon)."]}}